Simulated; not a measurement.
{"formula": "CdZnTe2", "space_group": "Cm", "property": "quasiparticle band gap", "method": {"name": "G₀W₀ from r²SCAN, without phonons or spin–orbit coupling, but for the values that name the coupling", "program": "dft", "known_error": "In our tests on 16 semiconductors with heavy atoms, none an oxide, G₀W₀ from r²SCAN missed the measured band gap by 0.2 eV on average without spin–orbit coupling, and by 0.13 with it."}, "notes": ["For the gap with spin–orbit coupling, each band edge is moved as the coupling moves it in r²SCAN.", "The DFT code gives the quasiparticle levels, and our own scripts extrapolate them in plane waves and k-points and interpolate them onto a denser mesh of k-points."], "values": {"band_gap_eV": 2.04, "gap_type": "direct", "valence_top_at": "Γ", "conduction_bottom_at": "Γ", "least_direct_gap_eV": 2.04, "numerical_error_eV": 0.06, "quasiparticle_weight_at_valence_top": 0.78, "quasiparticle_weight_at_conduction_bottom": 0.8, "gap_between_the_same_states_in_r²SCAN_eV": 1.44, "gap_between_the_same_states_with_bare_exchange_eV": 7.0, "band_gap_with_spin_orbit_eV": 1.79, "least_direct_gap_with_spin_orbit_eV": 1.79}, "structure": {"cell": {"a": 14.74, "b": 4.433, "c": 7.747, "beta": 99.74}, "sites": [["Cd", "2a", 0, 0, 0], ["Cd", "2a", 0.2449, 0, 0.7371], ["Zn", "2a", 0.4938, 0, 0.4858], ["Zn", "2a", 0.7488, 0, 0.2468], ["Te", "2a", 0.1938, 0, 0.0712], ["Te", "2a", 0.4383, 0, 0.7911], ["Te", "2a", 0.6753, 0, 0.5347], ["Te", "2a", 0.9306, 0, 0.3174]], "relaxed_in": "r²SCAN+rVV10", "starting_structure": "a calculated one from the Alexandria database"}, "ground_state": {"method": "r²SCAN+rVV10", "program": "dft", "energy_above_hull_meV_per_atom": 8, "band_gap_eV": 1.4, "band_gap_with_spin_orbit_eV": 1.15, "magnetic_order": "none"}, "notes_on_the_results": {"notes": ["G₀W₀ starts from r²SCAN without rVV10, whose gap on this structure is 1.44 eV.", "On 72 k-points, with the screening and the empty bands cut off at 100 eV, G₀W₀'s gap is an unconverged 2.02 eV. Extrapolating the mesh, from 30 and 72 points, changes that by +0.01 eV. Extrapolating the basis, by runs with harder PAW files and cutoffs of up to 260 eV on a coarser mesh, and by a remainder that is fitted to higher cutoffs in small cells, changes it by +0.01 eV. The numerical error is about ±0.06 eV, mostly from the basis."]}, "run_times": {"this_property": ["G₀W₀@r²SCAN quasiparticle energies with their ground state, 4 runs (8 atoms): from 15 s (3 k-points, 630 bands, 100 eV screening cutoff) to 68 s (3 k-points, 1,273 bands, 165 eV screening cutoff) on 4 vCPUs (AMD EPYC), summing to 2.5 min.", "G₀W₀@r²SCAN quasiparticle energies with their ground state, 2 runs (8 atoms): 35 s (30 k-points, 630 bands, 100 eV screening cutoff) and 66 s (3 k-points, 2,447 bands, 260 eV screening cutoff) on 16 vCPUs (AMD EPYC).", "G₀W₀@r²SCAN quasiparticle energies with their ground state (8 atoms, 72 k-points, 630 bands, 100 eV screening cutoff): 2.5 min on 60 vCPUs (Intel Xeon).", "r²SCAN+rVV10 single point with band energies, 2 runs (8 atoms, 36 k-points): 12 s (bands at 11 k-points) and 17 s (bands at 15 k-points) on 4 vCPUs (AMD EPYC).", "r²SCAN single point, 2 runs (8 atoms): 8 s (36 k-points) and 20 s (160 k-points) on 4 vCPUs (AMD EPYC).", "r²SCAN single point with band energies, 2 runs (8 atoms, 36 k-points): 9 s (bands at 11 k-points) and 29 s (bands at 100 k-points) on 4 vCPUs (AMD EPYC).", "r²SCAN+SOC single point with band energies (8 atoms, 36 k-points, with a search for the band edges over many further k-points): 15 s on 16 vCPUs (AMD EPYC).", "Together these used 3.3 vCPU-hours."]}}